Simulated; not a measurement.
{"formula": "NiPdCu2", "space_group": "Pmmn", "property": "magnetic ground state among collinear orders", "method": {"name": "r²SCAN", "program": "dft", "known_error": "On metals of V to Ni other than oxides and halides in our tests, it told rightly whether a magnet has a net moment or is an antiferromagnet in 82 of 96, made strong magnets' net moments 14% too large on average, and gave moments to 13 of 22 that have no magnetic order. Its competing phases and elements may have used any of our builds. Put on one zero, their energies agreed within 0.13 meV per atom in nine of ten, but about one magnetic run in fifty ended in another state."}, "notes": ["The moments are spins alone, and a site's is that within a sphere whose radius is about 0.4 of its atom's shortest bond.", "Plain r²SCAN's moments in the antiferromagnetic metals that we tested were about right where the measured ones are large, but 1 to 2 μB too high where those are about 2 μB or less. Plain r²SCAN also gives moments, small or large, to many metals that have no magnetic order."], "caution": "Some of these results are doubtful; see the notes after them.", "values": {"magnetic_order": "antiferromagnetic", "kind_of_order_is_decided_in_this_method": false, "net_moment_μB_per_formula_unit": 0.0, "site_moments_μB": {"Ni": [0.65, -0.65], "Pd": [0.04, -0.04]}, "list_of_orders": [{"order": "parallel spins (0.5 μB on Ni)", "energy_meV_per_magnetic_atom": 0}, {"order": "the ground state's order (spins opposed in half of the Ni–Ni pairs at 3.69 Å, none at 4.23 Å, half at 4.41 Å and none at 4.45 Å)", "energy_meV_per_magnetic_atom": 1.7}, {"order": "spins opposed in none of the Ni–Ni pairs at 3.69 Å, none at 4.23 Å, all at 4.41 Å and all at 4.45 Å (0.5 μB on Ni)", "energy_meV_per_magnetic_atom": 3.5}, {"order": "spins opposed in half of the Ni–Ni pairs at 3.69 Å, none at 4.23 Å, half at 4.41 Å and all at 4.45 Å", "energy_meV_per_magnetic_atom": 4.9}, {"order": "spins opposed in all of the Ni–Ni pairs at 3.69 Å, none at 4.23 Å, none at 4.41 Å and all at 4.45 Å (0.4 μB on Ni)", "energy_meV_per_magnetic_atom": 19.4}]}, "structure": {"origin_choice": 2, "cell": {"a": 4.235, "b": 5.151, "c": 4.471}, "sites": [["Ni", "2a", 0.25, 0.25, 0.1746], ["Pd", "2b", 0.25, 0.75, 0.1563], ["Cu", "4e", 0.25, 0.0019, 0.6595]], "relaxed_in": "r²SCAN", "starting_structure": "a calculated one from the Open Quantum Materials Database"}, "ground_state": {"method": "r²SCAN", "program": "dft", "energy_above_hull_meV_per_atom": 93}, "notes_on_the_results": {"notes": ["By their coarse meshes of k-points, the list's energies can be several meV off.", "The magnetic order is undecided, since the lowest states are too close to rank with confidence. One of them has a net moment of 0.6 μB per formula unit, and the values are for another. Spins are opposed in half of the Ni–Ni pairs at 3.68 Å and in none at 4.24 Å. The spins form alternating (012) layers, 2.1 Å apart.", "This is the lowest state found from 12 collinear starts. The list's distances and energies, per Ni, are from rougher runs with fewer k-points, on the structure relaxed from parallel spins. With the two compared states relaxed and with the full k-points, this state lies 0.9 meV per Ni below parallel spins. The list leaves out further states, from +7.2 up.", "In its magnetic order, a distortion strains the crystal by up to 0.4% and shifts atoms by up to 0.03 Å, which is averaged out in the structure that is given."]}}